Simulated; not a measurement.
{"formula": "Sc2Ni3Ge4", "space_group": "Cmce", "property": "relaxed structure and formation energy", "method": {"name": "r²SCAN", "program": "dft", "known_error": "On alloys and other crystals with few anions or none in our tests, it missed measured formation enthalpies by 0.05 eV per atom and volumes by 1.5% on average. Its competing phases and elements may have used any of our builds. Put on one zero, their energies agreed within 0.13 meV per atom in nine of ten, but about one magnetic run in fifty ended in another state."}, "notes": ["A learned potential took the relaxation's first steps, and DFT finished it. No distortion of lower symmetry was looked for, except any that an order of spins or orbitals brings, so the crystal may be unstable against one.", "The hull is built from a list of measured and predicted phases of these elements, in the same method. Most of those were relaxed by a learned potential and then loosely by DFT, which in a few left the potential's cell as it was.", "In our tests the cohesive energies of 22 transition metals missed by 0.4 eV per atom on average, and a compound carries its elements' errors in proportion.", "The states at the Fermi level are averaged over about 0.1 eV.", "A label such as Ni1 counts that element's sites, in the structure's order.", "The formation energy is relative to hcp Sc (ferromagnetic in r²SCAN, unlike the real metal; the moments lower that metal by about 40 meV per Sc atom), ferromagnetic fcc Ni and diamond Ge.", "Our list of phases has no other structure of this formula, so none was compared."], "values": {"formation_energy_eV_per_atom": -0.602, "energy_above_hull_meV_per_atom": 40, "cohesive_energy_eV_per_atom": 4.77, "band_gap_eV": 0.0, "states_at_fermi_level_per_eV_per_atom": 0.52, "unenhanced_sommerfeld_coefficient_mJ_per_K2_per_mol_of_atoms": 1.22, "density_g_per_cm3": 7.0, "volume_Å3_per_atom": 14.67, "magnetic_order": "none", "dimensions_of_bonding": 3, "is_polar": false, "nearest_neighbours_Å": {"Ni–Ge": 2.36, "Sc–Ge": 2.84}, "neighbours": {"Sc": "8 Ge at 2.84 to 3.03 Å, 7 Ni at 2.86 to 3.23 Å and 3 Sc (1 at 3.32 and 2 at 3.48 Å)", "Ni1": "6 Ge (4 at 2.36 and 2 at 2.55 Å) and 6 Sc (4 at 3.17 and 2 at 3.23 Å) [icosahedron]", "Ni2": "5 Ge (1 at 2.37, 2 at 2.41 and 2 at 2.46 Å), 2 Ni at 2.70 Å and 4 Sc (2 at 2.86 and 2 at 3.22 Å)", "Ge1": "3 Ni (2 at 2.36 and 1 at 2.37 Å), 2 Ge at 2.70 Å and 4 Sc (2 at 2.86 and 2 at 2.91 Å)", "Ge2": "5 Ni (2 at 2.41, 2 at 2.46 and 1 at 2.55 Å), 4 Sc (1 at 2.84, 2 at 2.92 and 1 at 3.03 Å) and 2 Ge at 2.94 Å"}, "lowest_mixture_of_other_formulas": [{"formula": "Sc3Ni4Ge4", "space_group": "Immm", "share_of_atoms": 0.815, "formation_energy_eV_per_atom": -0.764, "structure_is_from": "the Materials Project"}, {"formula": "Ge", "share_of_atoms": 0.111}, {"formula": "NiGe", "space_group": "Pnma", "share_of_atoms": 0.074, "formation_energy_eV_per_atom": -0.263, "structure_is_from": "the Materials Project"}], "energy_above_that_mixture_meV_per_atom": 40}, "structure": {"cell": {"a": 5.4, "b": 13.941, "c": 7.017}, "sites": [["Sc", "8f", 0, 0.1093, 0.4063], ["Ni", "4a", 0, 0, 0], ["Ni", "8e", 0.25, 0.2723, 0.25], ["Ge", "8e", 0.25, 0.4422, 0.25], ["Ge", "8f", 0, 0.182, 0.0289]], "relaxed_in": "r²SCAN", "before_relaxation": {"source": "a calculated one from the Alexandria database", "space_group": "Cmce", "cell": {"a": 5.455, "b": 14.057, "c": 7.074}, "sites": [["Sc", "8f", 0, 0.1087, 0.4067], ["Ni", "4a", 0, 0, 0], ["Ni", "8e", 0.25, 0.2718, 0.25], ["Ge", "8e", 0.25, 0.4424, 0.25], ["Ge", "8f", 0, 0.1817, 0.0291]]}}, "notes_on_the_results": {"notes": ["The relaxed crystal is itself among the listed phases, one from Alexandria.", "No lower state came from starting with parallel or opposed spins."]}, "run_times": {"relaxation_and_ground_state": ["The learned potential PET-OMat, first guess at the structure, which DFT may not use (18 atoms): 13 s on 4 vCPUs (Intel Xeon).", "r²SCAN single point, 8 runs: from 20 s (18 atoms, 120 k-points, spin-polarised, light settings) to 2.7 min (18 atoms, 360 k-points) on 4 vCPUs, summing to 8.6 min.", "r²SCAN single point, 3 runs (spin-polarised, light settings): from 10 s (18 atoms, 120 k-points) to 47 s (36 atoms, 72 k-points) on 16 vCPUs (AMD EPYC), summing to 72 s.", "r²SCAN single point (18 atoms, 120 k-points, spin-polarised, light settings): 4 s on one H100 GPU.", "r²SCAN relaxation (18 atoms, 160 k-points, 4 steps): 92 s on 4 vCPUs (Intel Xeon Platinum 8175M).", "r²SCAN single point with band energies (18 atoms, 160 k-points, bands at 152 k-points): 23 s on 16 vCPUs (AMD EPYC).", "Together these used 67 vCPU-minutes and 4 s of an H100."]}}